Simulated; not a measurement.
{"formula": "Li2MnCrSe4", "space_group": "P2/m", "property": "band gap", "method": {"name": "HSE06, without phonons or spin–orbit coupling", "program": "dft", "known_error": "In our tests HSE06 and r²SCAN disagreed on which magnets are half-metals, as on Co₂MnSi and Co₂FeSi, and we have no test of one spin's gap against measurement."}, "notes": ["HSE06 exaggerates a metal's splitting of the spins, and can make a half-metal of one that really has no such gap, or no moments.", "The calculation keeps the crystal's symmetry, so it could miss a gap that needs orbitals or charges to order, or atoms to pair.", "The remaining notes are on the crystal's structure and ground state.", "Without a U, r²SCAN can turn an insulating sulfide or selenide with moments into a metal, as r²SCAN did GaV₄S₈ in our tests, though most such metals had no gap in HSE06 either.", "r²SCAN can give a metal moments that are too large, or that the real one lacks, and can choose the wrong order."], "values": {"band_gap_eV": 0.0, "gap_of_one_spin_eV": 2.48}, "structure": {"cell": {"a": 6.439, "b": 3.706, "c": 6.652, "beta": 108.83}, "sites": [["Li", "1a", 0, 0, 0], ["Li", "1e", 0.5, 0.5, 0], ["Mn", "1f", 0, 0.5, 0.5], ["Cr", "1g", 0.5, 0, 0.5], ["Se", "2m", 0.2483, 0, 0.7284], ["Se", "2n", 0.2633, 0.5, 0.2739]], "relaxed_in": "r²SCAN", "starting_structure": "a calculated one from the Alexandria database"}, "ground_state": {"method": "r²SCAN", "program": "dft", "energy_above_hull_meV_per_atom": 18, "band_gap_eV": 0.0, "magnetic_order": "ferromagnetic"}, "notes_on_the_results": {"notes": ["It is a half-metal in HSE06: the minority spin has a gap of 2.48 eV, with the Fermi level about 0.5 eV above the gap's lower edge.", "In r²SCAN it is a half-metal too."]}, "run_times": {"this_property": ["HSE06 single point with band energies, 2 runs (8 atoms, 96 k-points, bands at 9 k-points, spin-polarised): 68 to 72 s each on 16 vCPUs (Intel Xeon).", "PBEsol+U single point, 6 runs (8 atoms, 16 k-points, spin-polarised): 6 to 11 s each on 4 vCPUs (Intel Xeon), summing to 54 s.", "PBEsol+U search for the lowest filling of the orbitals (8 atoms, 16 k-points, spin-polarised, light settings): 10 s on 4 vCPUs (Intel Xeon).", "Together these used 42 vCPU-minutes."]}}